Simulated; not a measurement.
{"formula": "YbAsO4", "space_group": "I4_1/amd", "property": "magnetic ground state among collinear orders", "method": {"name": "r²SCAN", "program": "dft", "known_error": "On compounds of Ce, Yb and the actinides in our tests, it told rightly whether a magnet has a net moment or is an antiferromagnet in 29 of 41, and gave moments to 30 of 43 that have no magnetic order."}, "notes": ["The moments are spins alone, and a site's is that within a sphere whose radius is about 0.4 of its atom's shortest bond.", "The values with spin–orbit coupling rest on a further run, with no atom moved and the spins started along c. All the others leave it out.", "r²SCAN binds trivalent Yb too weakly, by about 0.6 eV for each Yb atom beyond its usual error, and divalent YbCl₂ by 0.4, in our tests against measurement. It also puts Yb's filled 4f levels too high, which narrows the gap of a compound of divalent Yb or closes it.", "Beside the open 4f shell of trivalent Ce, Eu or Yb, the gap in r²SCAN usually opens at the 4f levels, and was 4 to 8 times too narrow in our tests on five oxides.", "With spin–orbit coupling a gap in r²SCAN is usually too narrow, so it needn't be nearer the real one than the gap without."], "caution": "Some of these results are doubtful; see the notes after them.", "values": {"magnetic_order": "antiferromagnetic", "kind_of_order_is_decided_in_this_method": false, "net_moment_μB_per_formula_unit": 0.0, "site_moments_μB": {"Yb": [0.97, -0.97]}, "with_spin_orbit": {"sizes_of_spin_moments_μB": {"Yb": 0.88}}, "without_it_on_the_same_k_points": {"sizes_of_spin_moments_μB": {"Yb": 0.97}}, "list_of_orders": [{"order": "spins opposed in half of the Yb–Yb pairs at 3.83 Å, all at 6.24 Å and all at 6.99 Å", "energy_meV_per_magnetic_atom": -260}, {"order": "the ground state's order (spins opposed in half of the Yb–Yb pairs at 3.83 Å, none at 6.24 Å and all at 6.99 Å)", "energy_meV_per_magnetic_atom": -260}, {"order": "spins opposed in 3/4 of the Yb–Yb pairs at 3.83 Å, all at 6.24 Å and half at 6.99 Å", "energy_meV_per_magnetic_atom": -177}, {"order": "spins opposed in 1/4 of the Yb–Yb pairs at 3.83 Å, all at 6.24 Å and half at 6.99 Å", "energy_meV_per_magnetic_atom": -177}, {"order": "spins opposed in all of the Yb–Yb pairs at 3.83 Å, none at 6.24 Å and none at 6.99 Å", "energy_meV_per_magnetic_atom": -84}, {"order": "parallel spins", "energy_meV_per_magnetic_atom": 0}]}, "structure": {"origin_choice": 2, "cell": {"a": 6.985, "c": 6.245}, "sites": [["Yb", "4a", 0, 0.75, 0.125], ["As", "4b", 0, 0.25, 0.375], ["O", "16h", 0, 0.0676, 0.198]], "relaxed_in": "r²SCAN", "starting_structure": "a measured one from the Crystallography Open Database"}, "ground_state": {"method": "r²SCAN", "program": "dft", "energy_above_hull_meV_per_atom": 0}, "notes_on_the_results": {"notes": ["By their coarse meshes of k-points, the list's energies can be several meV off.", "The magnetic order is undecided, since the states that were compared may fill their orbitals differently. The values are for the one that ends lowest. Spins are opposed in half of the Yb–Yb pairs at 3.83 Å. The spins form (110) layers 2.5 Å apart, two up and two down.", "This is the lowest state found from nine collinear starts. The list's distances and energies, per Yb, are from rougher runs with fewer k-points, on the structure relaxed from parallel spins. With the two compared states relaxed and with the full k-points, this state lies 83 meV per Yb below parallel spins. The order that is lowest in the list ends 0.1 meV per Yb above this one. The list leaves out further states, from −172 up. In the list, the state at −84 is a metal.", "In our runs on such 4f spins, the parallel order and the best opposed one mostly lie within a few meV, so a difference this large probably comes from another filling of the 4f orbitals. So the order is in doubt.", "The list's differences are far larger than the final runs', so its states probably have other fillings of the orbitals, and those differences aren't couplings of the spins."]}}